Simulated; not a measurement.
{"formula": "CsCa(CO3)F", "space_group": "P-62m", "property": "lattice thermal conductivity", "of": {"temperature_K": 300}, "method": {"name": "the phonons' Boltzmann equation with three-phonon, four-phonon and isotope scattering, and wave-like tunnelling between branches, on forces from r²SCAN", "program": "The DFT code, and phono3py 4.13, with our own scripts for the force constants, the four-phonon rates and the isotopes' scattering", "known_error": "In our test of r²SCAN near 300 K on 44 crystals that are bonded in three dimensions, it lay typically 13% above single crystals' measured values and 50% above polycrystals', and one in ten was off by a factor of 2. Our first tests had four-phonon rates from the quartic constants alone. With this record's method, on r²SCAN's or r²SCAN+rVV10's forces from the DFT code, 68 crystals' conductivities near 300 K lay a median of 12% above their measured values, and missed them by a factor of 1.3 on average. Most of those have no molecular ion."}, "notes": ["The conductivity is a mean over directions, for the perfect lattice as it is at 0 K, whether or not that survives to this temperature.", "The force constants were fitted to the forces in 68 randomly displaced supercells, with Born charges found by perturbation theory with r²SCAN.", "The strongest bonds set the cubic forces' share, which says little of a loosely held atom.", "The carriers' medians are weighted by the heat that each mode carries, and that of the free path needn't be the product of the other two. These medians follow whichever modes still carry the heat, so more scattering can raise them.", "Branches are counted from the lowest at each wavevector.", "The phonons' mesh has 325 wavevectors, and a listed mode's share of the heat is that of all its equivalent wavevectors together. The modes nearest Γ also stand for the longer waves that the mesh misses, so their shares, and those of the lowest frequencies, depend on the mesh.", "Tunnelling between branches is in the conductivity, and is left out of the shares of the heat and of the medians.", "Wavevectors q are in the reciprocal axes of the conventional cell.", "The remaining notes are on the crystal's structure and ground state.", "The gap in r²SCAN is typically 20 to 30% too narrow, by our tests."], "structure": {"cell": {"a": 9.282, "c": 4.549}, "sites": [["Cs", "3f", 0.279, 0, 0], ["Ca", "3g", 0.6135, 0, 0.5], ["C", "1b", 0, 0, 0.5], ["C", "2d", "1/3", "2/3", 0.5], ["O", "3g", 0.8614, 0, 0.5], ["O", "6k", 0.2068, 0.5183, 0.5], ["F", "3f", 0.6158, 0, 0]], "relaxed_in": "r²SCAN", "starting_structure": "a measured one from the Crystallography Open Database"}, "values": {"conductivity_W_per_m_K": 1.9, "conductivity_by_axis_W_per_m_K": {"a": 1.6, "b": 1.6, "c": 2.6}, "isotopically_pure_conductivity_W_per_m_K": 2.0, "conductivity_in_100_nm_grains_W_per_m_K": 1.7, "conductivity_by_axis_within_one_100_nm_grain_W_per_m_K": {"a": 1.3, "b": 1.3, "c": 2.3}, "frequency_below_which_heat_is_carried_in_100_nm_grains_cm-1": {"50%": 69, "90%": 268}, "percent_of_heat_by_the_lowest_three_branches_in_100_nm_grains": 48, "lattice_thermal_diffusivity_mm2_per_s": 1.0, "isochoric_heat_capacity_MJ_per_m3_K": 1.88, "heat_carriers": {"median_free_path_nm": null, "median_speed_km_per_s": 2.4, "median_lifetime_ps": null, "percent_of_heat_capacity_that_carries_half_the_heat": null}, "frequency_below_which_heat_is_carried_cm-1": {"50%": 54, "90%": 263}, "percent_of_heat_by_frequency_cm-1": {"0 to 50": 48, "50 to 100": 13, "100 to 150": 11, "150 to 200": 7, "200 to 250": 11, "250 to 300": 7, "over 300": 4}, "percent_of_heat_by_branch": {"1": 20, "2": 17, "3": 19, "4": 1, "5": 1, "6": 1, "7 to 63": 42}, "modes_that_carry_the_most_heat": [{"branch": 3, "at": "q = (1/5, 0, 1/13)", "equivalent_wavevectors": 12, "frequency_cm-1": 46, "speed_km_per_s": 4.0, "lifetime_ps": null, "percent_of_heat": null}, {"branch": 3, "at": "q = (1/5, 0, 0)", "equivalent_wavevectors": 6, "frequency_cm-1": 41, "speed_km_per_s": 4.3, "lifetime_ps": null, "percent_of_heat": null}, {"branch": 1, "at": "q = (1/5, 0, 1/13)", "equivalent_wavevectors": 12, "frequency_cm-1": 27, "speed_km_per_s": 2.6, "lifetime_ps": null, "percent_of_heat": null}, {"branch": 2, "at": "q = (1/5, 0, 1/13)", "equivalent_wavevectors": 12, "frequency_cm-1": 28, "speed_km_per_s": 2.6, "lifetime_ps": null, "percent_of_heat": null}, {"branch": 1, "at": "q = (1/5, 0, 0)", "equivalent_wavevectors": 6, "frequency_cm-1": 21, "speed_km_per_s": 2.4, "lifetime_ps": null, "percent_of_heat": null}, {"branch": 2, "at": "q = (1/5, 0, 0)", "equivalent_wavevectors": 6, "frequency_cm-1": 24, "speed_km_per_s": 2.8, "lifetime_ps": null, "percent_of_heat": null}, {"branch": 3, "at": "q = (1/5, 0, 2/13)", "equivalent_wavevectors": 12, "frequency_cm-1": 60, "speed_km_per_s": 3.2, "lifetime_ps": null, "percent_of_heat": null}, {"branch": 3, "at": "q = (0, 0, 1/13)", "equivalent_wavevectors": 2, "frequency_cm-1": 27, "speed_km_per_s": 4.6, "lifetime_ps": null, "percent_of_heat": null}], "heat_capacity_weighted_anharmonic_linewidth_percent_of_frequency": 2.7, "cubic_forces_at_classical_thermal_displacements_percent_of_harmonic": 14, "four_phonon_percent_of_heat_carrying_phonons_scattering": 9, "tunnelling_percent_of_conductivity": 18}, "ground_state": {"method": "r²SCAN", "program": "dft", "energy_above_hull_meV_per_atom": 0, "magnetic_order": "none"}, "notes_on_the_results": {"notes": ["The isotopes' scattering is by Tamura's formula, with each atom's density of modes from our own sum over 15,873 wavevectors, in place of phono3py's widths.", "The four-phonon rates are our own sum of the golden rule. Beside the quartic constants, their amplitude has the cubic ones in second order, which cancel much of the quartic term where stiff bonds swing.", "Resonances, which the three-phonon rates already count, are subtracted from the four-phonon ones, and a rate that then falls below zero is set to zero.", "In a piezoelectric crystal single modes' lifetimes are sensitive to the dynamical quadrupoles, which are left out. So the listed modes have no lifetimes or shares of the heat, and only the speed is given for the carriers.", "The conductivity would be 9% higher without four-phonon scattering, and 1% lower in the relaxation-time approximation.", "Our own correction for the longest sound waves, which phono3py's mesh samples poorly, gives 11% of the conductivity.", "The grains' walls are taken to scatter every phonon. The conductivity in grains includes 0.35 W/(m K) of tunnelling, which was calculated again with the walls' scattering added to the modes' widths. The values by axis within one grain include tunnelling.", "Tunnelling isn't calculated again for the mean values without four-phonon scattering and with one isotope of each element, but is held at 0.35 W/(m K).", "By the fitted force constants, the lowest optical mode at Γ is 64 cm⁻¹, moving the atoms mostly perpendicular to c, with 96% of its kinetic energy on Cs; and the lowest mode of the waves that double the cell, at M, is 47 cm⁻¹, moving the atoms mostly along c, with 65% of its kinetic energy on Cs, 15% on O and 12% on Ca. A mode can be low because its atoms are heavy, so these shares needn't show which atom is held most loosely.", "A separate calculation of its harmonic spectrum, by frozen waves, found no imaginary mode at its own wavevectors."]}, "run_times": {"this_property": ["Drawing of randomly displaced supercells: 2 s on 4 vCPUs (Intel Xeon).", "r²SCAN single point, 72 runs: from 5 s (63 atoms, 4 k-points) to 23 s (105 atoms, 6 k-points) on 16 vCPUs (AMD EPYC), summing to 15 min.", "r²SCAN DFPT permittivity and Born charges with their ground state (21 atoms, 45 k-points, further k-points of its own for the field's response): 18 s on 16 vCPUs (AMD EPYC).", "phono3py and our own script, phonon Boltzmann transport with three-phonon scattering and randomly sampled four-phonon processes, after a fit of force constants to given forces (21 atoms, 325 three-phonon q-points): 11 min on 16 vCPUs (AMD EPYC).", "Together these used 7.0 vCPU-hours."]}}